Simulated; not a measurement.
{"formula": "HfTi3Sn2C2", "space_group": "P3m1", "property": "orbital make-up of the electronic states", "method": {"name": "r²SCAN, with Löwdin's projections of the states", "program": "our DFT code", "known_error": "In our tests on 61 crystals, our DFT code and VASP agreed within 0.05 eV on a centre and 1 point on a share nine times in ten, but another choice of orbitals often changes a share by 10 to 60% of itself, and typically moves a centre by 0.1 eV, or by 0.3 for an early metal's d and 0.7 for a metal's p."}, "notes": ["Our DFT code projects the states on free atoms' orbitals, made orthogonal by Löwdin's method, and our own script averages over energy, so counts and shares are approximate.", "A shell's centre is the mean energy of the middle 80% of its filled states, over all its element's atoms, and its marks are the means around their 10% and 90% points. Its count includes its share of the bonds, so a formally empty shell has one too.", "Energies are from the Fermi level, and states are counted down to −17 eV. A shell may have gaps between its marks, so its centre is a mean and needn't be a level. Weight in a distant band can pull a mark far out, and the centre too.", "Densities of states are of both spins, and are converged to about 5%, except beside narrow peaks and in dips. Those at the Fermi level are averaged over about 0.1 eV, so beside a steep edge they take in its tail.", "The rest of the states lies in shells that aren't named, such as most elements' outer s, or in no orbital, as between the atoms. Most metals' empty p shells aren't projected on, so their neighbours' counts and shares take in part of that weight.", "These states are calculated without spin–orbit coupling, which would split Hf 5d and Sn 5p."], "values": {"filled_shells": {"Hf 5d": {"electrons_per_atom": 3.1, "centre_eV": null, "lower_mark_eV": null, "upper_mark_eV": -0.8}, "Ti 3d": {"electrons_per_atom": 2.8, "centre_eV": -2.58, "lower_mark_eV": -6.6, "upper_mark_eV": -0.5}, "Sn 5s": {"electrons_per_atom": 1.4, "centre_eV": -7.82, "lower_mark_eV": -10.6, "upper_mark_eV": -3.4}, "Sn 5p": {"electrons_per_atom": 2.8, "centre_eV": -3.54, "lower_mark_eV": null, "upper_mark_eV": -1.5}, "C 2p": {"electrons_per_atom": 3.4, "centre_eV": -3.78, "lower_mark_eV": -5.2, "upper_mark_eV": -2.8}}, "states_at_the_fermi_level_per_eV_per_atom": 0.44, "mean_states_per_eV_per_atom_in_ranges_from_the_fermi_level": {"−1.5 to 0 eV": 0.34, "−0.3 to 0 eV": 0.35, "0 to 0.3 eV": 0.51, "0 to 1.5 eV": 0.69}, "shares_at_the_fermi_level_percent": {"Ti 3d": 65, "Hf 5d": 15, "Sn 5p": 12, "C 2p": 3, "Sn 5s": 1, "the rest": 4}, "states_at_the_fermi_level_per_eV_per_atom_of_its_element": {"Hf 5d": 0.52, "Ti 3d": 0.76, "Sn 5s": 0.02, "Sn 5p": 0.2, "C 2p": 0.051}}, "structure": {"cell": {"a": 3.209, "c": 13.924}, "sites": [["Hf", "1a", 0, 0, 0], ["Ti", "1a", 0, 0, 0.3408], ["Ti", "1b", "1/3", "2/3", 0.4984], ["Ti", "1b", "1/3", "2/3", 0.8304], ["Sn", "1a", 0, 0, 0.6646], ["Sn", "1b", "1/3", "2/3", 0.1757], ["C", "1c", "2/3", "1/3", 0.4197], ["C", "1c", "2/3", "1/3", 0.9088]], "relaxed_in": "r²SCAN", "starting_structure": "a calculated one from the Open Quantum Materials Database"}, "ground_state": {"method": "r²SCAN", "program": "our DFT code", "energy_above_hull_meV_per_atom": 16, "magnetic_order": "none"}, "notes_on_the_results": {"notes": ["Part of Hf 5d lies far down, among the s bands, which pull its lower mark down to −8.9 eV, and can pull its centre too, which comes out at −3.36 eV, so neither is given as a value.", "Part of Sn 5p lies far down, among the s bands, which pull its lower mark down to −8.1 eV, so that isn't given as a value.", "Within 1.5 eV of the Fermi level the density of states, per eV and atom and averaged over about 0.1 eV, is highest (0.98) at +1.20 eV. Within 1.5 eV of the Fermi level it is lowest (0.28) at −0.85 eV."]}, "run_times": {"this_property": ["Our DFT code, r²SCAN single point with density of states (8 atoms, 507 k-points, 2,880-point k-mesh for the density of states): 25 s on 16 vCPUs (AMD EPYC)."]}}